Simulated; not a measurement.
{"what": "The least recoil energy that knocks SiF(NH₂) off a surface, as in sputtering and in the ion step of plasma atomic layer etching", "surface": "a rearranged form of amorphous Si₃N₄ with NH₂ and NH, then modified (added HF: 4 in the cell, or 3.4 per nm²)", "kick": "It's given to the group SiF(NH₂), led by its Si, along the outward normal. All its atoms get the same velocity, whereas a real collision usually hits one. Of a recoil of the Si alone, only 45% would be the motion of the group as a whole, so its threshold could be quite different.", "series": "Other records change the material, its ending, the modifier, its coverage, the kicked atoms or the angle.", "method": "Born–Oppenheimer molecular dynamics in plane-wave PAW DFT, with r²SCAN in VASP, a cutoff of 400 eV and no dipole correction. It has Γ alone, Gaussian smearing of 0.08 eV, whose free energy it follows, and the PAW files F, H, N and Si.", "search": "The kicked atoms are given one common velocity, and the rest start still, at 0 K. Velocity Verlet moves them on VASP's forces, with no thermostat and a time step that keeps each move under about 0.1 Å. As bonds stretch, the electrons are solved again from spin-polarised starts, and a lower state is taken. A trial near the threshold then goes back to about where that state became the lower. The energy that it still gains is added to the outward motion of the kicked atoms and their ligands. A trial ends once the leading atom has turned back, or has come clear, with whatever it carries, by 2.5 Å more than the covalent radii's sum and at least 4 Å, or by 0.8 Å less once it's over the whole slab and pulled by under 0.2 eV/Å. One that does neither in 1.6 ps or 700 steps, or that nears the slab's next image, counts as not leaving. One that is clear counts as leaving if it has energy to spare. That is its kinetic energy along the normal, less the binding that remains and the numerical drift of the total energy, of which a hot molecule, or one with atoms that weren't kicked, is charged only its rise's share. The binding comes from the slab and the fragment calculated apart, each neutral and as it stands. Kicks are tried until one that takes it off and one that doesn't lie within 6%. That assumes that a stronger kick never does less, which can fail where the atom runs into others or can take them with it. Where that seemed likely, a weaker kick was tried too.", "limits": "This is one site and one direction, and counts only the first flight. What leaves is taken to be neutral, and the electrons stay in their lowest state that was found. Their total spin is free to change, which a real flight may be too quick for, and would then cost more. There are no vibrations, which would spread the threshold, and no spin–orbit coupling, which would lower it for a heavy open-shell atom. It isn't the ion energy at which sputtering begins, since an ion passes on only part of its energy, and that has to be turned outwards.", "check_against_measurements": "Three thresholds in r²SCAN were checked against electron-beam damage. A threshold's largest part is the energy to free an atom, which was checked by 24 elements' cohesive energies, without zero-point or spin–orbit terms. In r²SCAN those are a mean of 0.36 eV (6%) off, and the differences between elements 0.51 eV (25%), of which 94% have the right sign. The three thresholds meet the marks that were set beforehand, and those differences miss theirs, of 20%. Neither check has a surface of this sort, so it's unchecked.", "slab": "F₄H₃₂N₄₆Si₃₁, over 116 Å². The slab was cut from a glass that learned NEP potentials quenched from the melt, and that r²SCAN+rVV10 relaxed to zero stress. Its lower part is held, and the cut bonds there are capped with H. The learned PET-MAD-S 1.6 annealed both the glass and the slab's top, and r²SCAN+rVV10 then chose among several forms. This is one patch of 1.2 nm² of one glass, whose sites differ from each other and from other patches'. Its top has tetrahedra that share an edge, which may be unusually reactive. All that, and any count in its name, describes the surface as it was first made. A further search with nothing added, on learned potentials and then in DFT, found a rearranged form, which is the start here. Its energy against the first, in eV a cell, is -0.89 in r²SCAN+rVV10, -1.07 in RPBE and -0.80 in rev-vdW-DF2. Back bonds broken: 3 Si–N. New ones: 2 Si–N. It has 2 more NH and 1 fewer NH₂. Pairs of tetrahedra that share an edge, which may be unusually reactive: 6, against 5 at first. A real surface needn't have this form. The modified layer is the lowest, in r²SCAN+rVV10 in our DFT code, of those that learned potentials proposed after 5,575 trial structures. A plasma leaves a layer that is less ordered, and often thicker. Its lattice is r²SCAN+rVV10's, from our DFT code. Its free atoms were relaxed in r²SCAN in VASP, to a largest force of 0.03 eV/Å.", "threshold_in_r²SCAN": {"eV": 14.2, "between_eV": [13.82, 14.58], "found": "as the middle of those two kicks, to within 2.7%", "the_Si_leaves_just_above_it_as": "SiF(NH₂)", "ratio_to_the_frozen_removal_energy": 1.66}, "the_kicked_atoms": {"about": "In r²SCAN, before the kick. Bonds are judged by distance, up to 1.25 times the covalent radii's sum, but none is counted between a compound's cations, and only one for an H on a non-metal. Bader's charges scatter by about 0.1 e between like atoms.", "kicked_mass_Da": 63.1, "depth_of_the_Si_under_the_highest_atom_Å": 2.02, "bonds_to_the_rest_Å": {"Si–N": [1.69, 1.71]}, "bonds_within_the_group_Å": {"Si–F": [1.6], "Si–N": [1.69], "N–H": [1.01, 1.02]}, "Bader_charges_e": {"the_kicked_Si": 3.14, "the_whole_group": 1.53, "mean_of_the_atoms_that_hold_it": {"N": -2.14}}, "the_slab's_gap_on_these_k_points_eV": 4.44}, "frozen_removal_energy": {"about": "The energy to take the kicked atoms far away with every atom frozen, theirs and the slab's, as single points on the r²SCAN structure. The slab and the free atoms are each neutral, and each the lowest that a few starting spins led to. The other methods start from r²SCAN's electronic states, and only rVV10 has long-range dispersion. Nothing relaxes, so it's more than a desorption energy.", "eV": {"r²SCAN": 8.57, "r²SCAN+rVV10": 8.89, "PBEsol": 8.62, "RPBE": 7.21, "HSE06": 8.52}, "the_methods": "agree that it costs energy", "spread_eV": 1.69, "spread_%_of_r²SCAN's": 19.7, "moments_in_r²SCAN_μB": {"free SiF(NH₂)": 0, "the slab that is left": 2.0}}, "trials_in_r²SCAN": [{"kick_eV": 12.3, "outcome": "the Si turned back", "after_fs": 78, "steps_calculated": 52, "highest_rise_of_the_group's_centre_Å": 1.72, "gained_by_changes_of_spin_state_eV": 0.01, "drift_of_the_total_energy_%_of_the_kick": 1.3}, {"kick_eV": 13.82, "outcome": "the Si turned back", "after_fs": 73, "steps_calculated": 50, "highest_rise_of_the_group's_centre_Å": 1.96, "gained_by_changes_of_spin_state_eV": 0.01, "drift_of_the_total_energy_%_of_the_kick": 1.1}, {"kick_eV": 14.58, "outcome": "SiF(NH₂) leaves", "after_fs": 120, "steps_calculated": 108, "highest_rise_of_the_group's_centre_Å": 3.02, "kinetic_energy_along_the_normal_eV": 0.55, "binding_that_remains_eV": 0.07, "spare_eV": 0.42, "gained_by_changes_of_spin_state_eV": 0.03, "drift_of_the_total_energy_%_of_the_kick": 1.3}, {"kick_eV": 15.38, "outcome": "SiF(NH₂) leaves", "after_fs": 74, "steps_calculated": 68, "highest_rise_of_the_group's_centre_Å": 2.8, "kinetic_energy_along_the_normal_eV": 1.98, "binding_that_remains_eV": 0.08, "spare_eV": 1.84, "gained_by_changes_of_spin_state_eV": 0.05, "drift_of_the_total_energy_%_of_the_kick": 0.9}], "the_slowest_flight_that_left": {"about": "In r²SCAN, after the kick of 14.58 eV. The rise, the kinetic energy and the pull are along the normal, for the centre of mass of the kicked atoms with any ligands that hung on them, less any that have broken away. Their moment is that within the PAW spheres, which hold only part of it.", "columns": ["fs", "rise_Å", "kinetic_energy_eV", "the_cell's_potential_energy_eV", "pull_back_eV_per_Å", "moment_μB"], "rows": [[8.08, 0.52, 12.13, 2.19, 7.47, 0.0], [16.67, 1.0, 8.26, 5.15, 8.25, 0.0], [29.27, 1.54, 3.98, 8.6, 7.52, 0.0], [47.19, 2.0, 1.22, 11.83, 3.33, 0.24], [81.17, 2.52, 0.58, 10.23, 0.23, 0.06], [119.64, 3.02, 0.55, 10.79, 0.05, 0.0]], "hardest_pull_eV_per_Å": 8.31, "at_a_rise_of_Å": 0.92, "as_SiF(NH₂)_comes_clear": {"angle_from_the_normal_deg": 19, "kinetic_energy_of_its_sideways_motion_eV": 0.07, "kinetic_energy_of_its_rotation_and_vibration_eV": 0.84, "kinetic_energy_of_the_slab_eV": 2.52, "largest_move_of_an_atom_of_the_slab_Å": 2.33}}, "tests_of_the_method": {"The frozen removal energy in r²SCAN on a shifted 2×2 mesh": {"eV": 8.57, "difference_eV": 0.0, "difference_%": 0.0}}, "structure": {"about": "In Å, with atoms counted from 0.", "cell": [[10.728, 0.0, 0.0], [0.593, 10.854, 0.0], [0.0, 0.0, 24.1]], "symbols": ["Si", "N", "Si", "N", "N", "N", "N", "Si", "N", "Si", "Si", "N", "N", "Si", "N", "Si", "N", "Si", "Si", "Si", "N", "N", "Si", "N", "N", "N", "H", "H", "H", "H", "H", "H", "H", "H", "H", "H", "H", "H", "H", "N", "Si", "Si", "N", "Si", "N", "Si", "N", "N", "Si", "N", "N", "N", "Si", "Si", "Si", "N", "N", "Si", "Si", "N", "N", "Si", "Si", "Si", "N", "Si", "N", "N", "N", "H", "N", "N", "N", "N", "H", "F", "H", "F", "H", "H", "H", "F", "H", "Si", "Si", "N", "N", "Si", "Si", "Si", "N", "Si", "N", "N", "H", "N", "N", "N", "H", "N", "N", "N", "H", "H", "H", "H", "H", "H", "H", "H", "H", "H", "F"], "positions": [[1.007, 4.578, 2.898], [3.734, 6.919, 3.282], [5.192, 1.868, 3.478], [8.811, 6.255, 3.483], [3.711, 2.662, 3.536], [5.474, 0.144, 3.553], [0.959, 6.191, 3.706], [7.428, 7.49, 3.714], [8.138, 0.096, 3.828], [2.231, 7.385, 3.867], [4.791, 5.75, 3.882], [10.335, 8.554, 4.019], [1.193, 3.546, 4.276], [10.277, 6.88, 4.401], [3.258, 10.443, 4.433], [10.619, 2.415, 4.501], [6.178, 6.616, 4.522], [6.696, 0.455, 4.708], [2.89, 3.427, 4.774], [9.291, 9.658, 4.783], [6.376, 2.136, 4.84], [7.897, 8.588, 4.904], [8.696, 4.95, 4.914], [9.094, 3.269, 4.985], [3.942, 4.813, 5.137], [2.371, 7.853, 5.543], [3.997, 7.335, 2.398], [3.483, 2.948, 2.589], [6.258, 10.457, 2.727], [11.187, 8.916, 3.608], [8.732, 0.884, 3.606], [2.967, 10.382, 3.474], [10.494, 4.26, 2.169], [2.188, 4.547, 2.0], [5.754, 2.33, 2.18], [6.981, 8.052, 2.418], [1.956, 8.568, 3.009], [5.228, 4.858, 2.786], [10.335, 1.802, 3.178], [0.393, 1.178, 5.469], [2.058, 0.783, 5.517], [3.308, 9.302, 5.754], [9.861, 5.933, 5.773], [7.571, 2.955, 5.802], [7.298, 4.692, 5.953], [6.714, 8.959, 6.163], [4.943, 8.92, 6.273], [2.966, 2.182, 5.971], [6.491, 6.21, 6.225], [9.866, 10.222, 6.466], [7.204, 10.625, 6.308], [2.365, 10.418, 6.742], [4.04, 5.031, 6.846], [10.828, 0.115, 6.829], [1.999, 7.006, 7.2], [7.185, 7.583, 7.146], [0.83, 9.197, 9.278], [3.684, 2.247, 7.541], [4.712, 7.979, 7.747], [4.717, 3.601, 7.489], [3.032, 7.97, 8.184], [10.575, 7.83, 9.23], [4.744, 10.676, 9.248], [7.829, 7.129, 8.701], [5.333, 9.079, 8.962], [2.523, 9.053, 9.467], [2.443, -0.142, 9.491], [13.817, 8.322, 10.905], [8.931, 8.308, 9.301], [13.665, 8.735, 11.815], [6.645, 6.738, 9.882], [4.533, 0.864, 7.979], [2.458, 5.292, 7.468], [5.071, 6.307, 7.227], [13.927, 7.317, 10.959], [5.449, 11.218, 10.589], [6.89, 6.818, 10.86], [6.686, -1.518, 11.066], [5.638, 8.611, 9.814], [5.847, 11.399, 7.321], [5.976, 5.993, 9.726], [3.592, 4.792, 9.836], [5.277, 3.727, 8.326], [8.562, 11.102, 7.27], [10.106, 5.582, 7.408], [8.189, 1.983, 7.135], [10.505, 3.891, 7.6], [9.587, 2.503, 8.126], [7.925, -1.105, 10.134], [2.289, 4.312, 8.972], [7.585, 0.037, 8.931], [1.432, 1.282, 9.292], [10.721, 1.154, 8.233], [8.77, 5.734, 8.443], [8.51, 4.891, 8.964], [11.138, 6.905, 7.893], [8.892, 3.006, 9.622], [2.445, 2.599, 8.708], [6.985, 0.808, 9.221], [0.836, 1.597, 10.889], [9.043, -0.451, 11.226], [1.086, 4.607, 10.148], [9.621, 0.37, 11.063], [9.536, 3.226, 10.375], [0.154, 4.872, 9.859], [9.173, -0.829, 12.155], [11.236, 3.603, 6.949], [8.167, 2.406, 10.0], [11.174, 9.874, 9.94], [1.469, 1.218, 11.589], [0.743, 2.597, 11.077], [1.371, 5.269, 10.862], [10.768, 7.015, 10.62]], "held_atoms": [0, 1, 2, 3, 4, 5, 6, 7, 8, 9, 10, 11, 12, 13, 14, 15, 16, 17, 18, 19, 20, 21, 22, 23, 24, 25, 26, 27, 28, 29, 30, 31, 32, 33, 34, 35, 36, 37, 38], "kicked_atoms": [88, 77, 100, 102, 105], "direction_of_the_kick": [0, 0, 1], "moves_of_over_0.2_Å_by_the_end_of_the_trial_at_14.58_eV": {"N 49": [0.15, 0.17, -0.32], "N 56": [-0.06, 0.03, 0.32], "Si 61": [0.05, -0.06, 0.29], "Si 63": [-0.23, -0.12, 0.1], "Si 65": [-0.05, 0.09, 0.19], "N 68": [-0.03, -0.44, 0.22], "H 69": [-0.15, -0.08, 0.12], "N 70": [-0.25, -0.02, 0.1], "F 75": [0.0, -0.2, 0.13], "H 76": [-0.2, 0.11, 0.07], "F 77": [0.41, -0.71, 3.35], "H 78": [-0.24, 0.02, 0.11], "H 79": [0.1, 0.12, 0.15], "H 80": [-0.38, 0.09, 0.22], "Si 83": [0.16, 0.21, -0.36], "Si 84": [-0.14, 0.14, 0.11], "N 86": [-0.06, 0.15, 0.12], "Si 88": [-0.21, -0.12, 3.15], "N 90": [0.57, -0.22, -0.45], "N 93": [-0.19, -0.11, 0.1], "H 94": [0.02, -0.07, 0.24], "N 95": [-0.03, 0.0, 0.21], "H 98": [0.9, -1.98, -0.83], "N 100": [0.28, -0.5, 2.44], "H 102": [0.16, -0.69, 1.95], "H 105": [0.77, -0.42, 2.26], "H 106": [-0.07, 0.16, 0.1], "H 107": [0.1, 0.01, 0.19], "H 108": [-0.21, 0.2, -0.15], "H 109": [0.23, 0.01, 0.04], "H 110": [-0.1, -0.13, 0.27], "H 111": [0.07, -0.23, 0.16], "F 112": [0.35, 0.06, 0.31]}}, "run_times": ["r²SCAN relaxation in VASP (113 atoms): 365 s on 32 vCPUs (Intel Xeon).", "single point in VASP (r²SCAN), 6 runs (108 to 113 atoms): 48 to 433 s each on 32 vCPUs (AMD EPYC, Intel Xeon).", "single points of a free atom or molecule in VASP, in several spin states (r²SCAN), 3 runs (5 atoms): 50 to 69 s each on 16 vCPUs (AMD EPYC, Intel Xeon).", "a leg of a r²SCAN trajectory in VASP, 4 runs (113 atoms): 2,547 to 4,275 s each on 32 vCPUs (AMD EPYC, Intel Xeon).", "single points in VASP (r²SCAN, r²SCAN+rVV10, PBEsol, RPBE), 2 runs (108 to 113 atoms): 99 to 202 s each on 32 vCPUs (AMD EPYC).", "single points of a free atom or molecule in VASP, in several spin states (r²SCAN, r²SCAN+rVV10, PBEsol, RPBE) (5 atoms): 71 s on 16 vCPUs (Intel Xeon).", "r²SCAN single point in VASP, with Bader's charges by critic2 (113 atoms): 70 s on 32 vCPUs (AMD EPYC).", "single points in VASP (r²SCAN, HSE06), 2 runs (108 to 113 atoms): 223 to 504 s each on 32 vCPUs (AMD EPYC).", "single points of a free atom or molecule in VASP, in several spin states (r²SCAN, HSE06) (5 atoms): 70 s on 16 vCPUs (Intel Xeon)."]}